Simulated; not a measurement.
{"formula": "PbHfO3", "space_group": "Pm-3m", "property": "spin–orbit splittings at the band edges", "method": {"name": "r²SCAN with spin–orbit coupling", "program": "dft", "known_error": "In our tests on 11 semiconductors with no atom heavier than tellurium, r²SCAN's split-off energies were typically 5% under the measured ones (in Carrier and Wei, arXiv:cond-mat/0403409), while its gaps are usually too narrow, and its spin splittings have had only one test against measurement (Sakano et al., arXiv:1205.3005)."}, "notes": ["The bands, and so the gap, were made self-consistent with spin–orbit coupling, with no atom moved.", "The crystal has an inversion, which with time reversal keeps every level twofold, so no band's spins are split.", "The remaining notes are on the crystal's structure and ground state.", "A real form can lie above another if it is made at high pressure or temperature. DFT can also misrank two forms, as r²SCAN puts rutile above anatase, and hcp Co above bcc.", "The gap in r²SCAN is typically 20 to 30% too narrow, by our tests.", "With spin–orbit coupling a gap in r²SCAN is usually too narrow, so it needn't be nearer the real one than the gap without."], "caution": "Some of these results are doubtful; see the notes after them.", "structure": {"cell": {"a": 4.132}, "sites": [["Pb", "1a", 0, 0, 0], ["Hf", "1b", 0.5, 0.5, 0.5], ["O", "3c", 0, 0.5, 0.5]], "relaxed_in": "r²SCAN", "starting_structure": "a calculated one from the Materials Project"}, "values": {"r²SCAN_gap_without_the_coupling_eV": 2.91, "r²SCAN_gap_with_the_coupling_eV": 2.51, "valence_top_at": "X", "conduction_bottom_at": "X", "valence_spin_splitting_meV": 0, "valence_spin_splitting_coefficient_α_eV_Å": 0, "conduction_spin_splitting_meV": 0, "conduction_spin_splitting_coefficient_α_eV_Å": 0}, "measured": ["Measured on PbHfO3 (perovskite, Pbam): band gap 3.4 eV (optical measurement)."], "ground_state": {"method": "r²SCAN", "program": "dft", "energy_above_hull_meV_per_atom": 61, "magnetic_order": "none"}, "notes_on_the_results": {"notes": ["Without the coupling, the valence edge at X has three levels within 464 meV. With it, the second pair of levels there lies 395 meV lower than the first, and the third 583 meV lower. The closest fit to one threefold level has a split-off energy of 242 meV. That doesn't count as a value, since levels so far apart may be unrelated, and fit by chance.", "Without the coupling, the conduction edge isn't a threefold level that lies clear of the other bands, so it gets no split-off energy.", "The remaining notes are on the crystal's structure and ground state.", "Another structure of this formula, one from the Materials Project in space group Pbam, lies 42 meV per atom below the crystal."]}, "run_times": {"this_property": ["r²SCAN+SOC single point with band energies (5 atoms, 128 k-points, with a search for the band edges over many further k-points): 9 s on 4 vCPUs (AMD EPYC)."]}}